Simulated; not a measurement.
{"formula": "Rb2MnGeTe4", "space_group": "I-42m", "property": "effective masses", "method": {"name": "r²SCAN+rVV10 without spin–orbit coupling or phonons, as the bare bands' conductivity masses, averaged over each edge's carriers at 300 K", "program": "The DFT code and BoltzTraP2 26.3.1", "known_error": "We have no test on magnets, whose masses depend strongly on the functional."}, "notes": ["A carrier's mass is the harmonic mean over directions.", "The distance to the next band is the least at one k-point, among the states within 0.1 eV of the edge.", "The masses are averaged over magnetic domains.", "Spin–orbit coupling on its heavy atoms can change the masses markedly.", "The moments are held in their order, which a real crystal may have lost at 300 K. Another order, even of nearly the same energy, can halve or double a heavy mass.", "The remaining notes are on the crystal's structure and ground state.", "Without a U, the gap in r²SCAN+rVV10 of a compound with moments on an open d shell can be several times too narrow.", "With spin–orbit coupling a gap in r²SCAN+rVV10 is usually too narrow, so it needn't be nearer the real one than the gap without.", "r²SCAN+rVV10 can choose the wrong magnetic order, or give one to a crystal that really has none."], "caution": "Some of these results are doubtful; see the notes after them.", "values": {"electron_mass_mₑ": 0.45, "electron_masses_by_direction_mₑ": {"in the ab plane": 0.42, "along c": 0.51}, "electron_density_of_states_mass_mₑ": 0.43, "effective_density_of_conduction_states_at_300_K_per_cm3": 7.1e+18, "distance_to_the_next_conduction_band_of_its_spin_eV": 0.7, "hole_mass_mₑ": 1.6, "hole_masses_by_direction_mₑ": {"in the ab plane": 1.8, "along c": 1.4}, "hole_density_of_states_mass_mₑ": 2.6, "effective_density_of_valence_states_at_300_K_per_cm3": 1e+20, "distance_to_the_next_valence_band_of_its_spin_eV": 0.0}, "structure": {"cell": {"a": 8.757, "c": 7.114}, "sites": [["Rb", "4c", 0, 0.5, 0], ["Mn", "2a", 0, 0, 0], ["Ge", "2b", 0, 0, 0.5], ["Te", "8i", 0.1632, 0.1632, 0.2667]], "relaxed_in": "r²SCAN+rVV10", "starting_structure": "a calculated one from the Alexandria database"}, "ground_state": {"method": "r²SCAN+rVV10", "program": "dft", "energy_above_hull_meV_per_atom": 0, "magnetic_order": "antiferromagnetic"}, "notes_on_the_results": {"notes": ["The gap of these bands, 0.80 eV, is well under HSE06's, 1.35, so their edges may be other states than the real ones, or have other shapes.", "The magnetic cell is twice as large as the crystal's primitive cell. That folds the bands, so the next band can be the same one, brought from another wavevector."]}, "run_times": {"this_property": ["r²SCAN+rVV10 single point with band energies, 6 runs (16 atoms, 108 k-points, spin-polarised): from 48 s (bands at 23 k-points) to 4.8 min (bands at 320 k-points) on 16 vCPUs (Intel Xeon), summing to 17 min.", "BoltzTraP2, band interpolation and Boltzmann transport (16 atoms, 8 bands, 520 irreducible k-points): 17 s on 4 vCPUs (AMD EPYC).", "Together these used 4.5 vCPU-hours."]}}